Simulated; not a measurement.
{"formula": "LaCuAu4Ga2", "space_group": "R-3m", "property": "orbital make-up of the electronic states", "method": {"name": "r²SCAN, with Löwdin's projections of the states", "program": "our DFT code", "known_error": "In our tests on 61 crystals, our DFT code and VASP agreed within 0.05 eV on a centre and 1 point on a share nine times in ten, but another choice of orbitals often changes a share by 10 to 60% of itself, and typically moves a centre by 0.1 eV, or by 0.3 for an early metal's d and 0.7 for a metal's p."}, "notes": ["Our DFT code projects the states on free atoms' orbitals, made orthogonal by Löwdin's method, and our own script averages over energy, so counts and shares are approximate.", "A shell's centre is the mean energy of the middle 80% of its filled states, over all its element's atoms, and its marks are the means around their 10% and 90% points. Its count includes its share of the bonds, so a formally empty shell has one too.", "Energies are from the Fermi level, and states are counted down to −12 eV, or −17 for La 5d, Ga 4s and Ga 4p. A shell may have gaps between its marks, so its centre is a mean and needn't be a level. Weight in a distant band can pull a mark far out, and the centre too.", "Densities of states are of both spins, and are converged to about 5%, except beside narrow peaks and in dips. Those at the Fermi level are averaged over about 0.1 eV, so beside a steep edge they take in its tail.", "The rest of the states lies in shells that aren't named, such as most elements' outer s, or in no orbital, as between the atoms. Most metals' empty p shells aren't projected on, so their neighbours' counts and shares take in part of that weight.", "The d shell of La is wide enough to take in part of the neighbours' states, so its weight in the filled states and at the Fermi level can be too high.", "The f shell of La is empty in the free atom, so its count is mixed in from other states, and its weight in the filled states and at the Fermi level depends much on the projection.", "These states are calculated without spin–orbit coupling, which would split Au 5d."], "values": {"filled_shells": {"La 5d": {"electrons_per_atom": 2.1, "centre_eV": -2.6, "lower_mark_eV": -6.4, "upper_mark_eV": -0.3}, "La 4f": {"electrons_per_atom": 0.2, "centre_eV": -2.16, "lower_mark_eV": -5.4, "upper_mark_eV": -0.2}, "Cu 3d": {"electrons_per_atom": 9.8, "centre_eV": -2.56, "lower_mark_eV": -4.6, "upper_mark_eV": -1.8}, "Au 5d": {"electrons_per_atom": 9.6, "centre_eV": -4.99, "lower_mark_eV": -6.3, "upper_mark_eV": -3.3}, "Ga 4s": {"electrons_per_atom": 1.4, "centre_eV": -6.61, "lower_mark_eV": -9.2, "upper_mark_eV": -1.3}, "Ga 4p": {"electrons_per_atom": 2.4, "centre_eV": -3.6, "lower_mark_eV": -7.0, "upper_mark_eV": -0.5}}, "states_at_the_fermi_level_per_eV_per_atom": 0.34, "mean_states_per_eV_per_atom_in_ranges_from_the_fermi_level": {"−1.5 to 0 eV": 0.4, "−0.3 to 0 eV": 0.38, "0 to 0.3 eV": 0.34, "0 to 1.5 eV": 0.38}, "shares_at_the_fermi_level_percent": {"Ga 4p": 34, "La 5d": 20, "Au 5d": 13, "Ga 4s": 7, "Cu 3d": 4, "La 4f": 3, "the rest": 20}, "states_at_the_fermi_level_per_eV_per_atom_of_its_element": {"La 5d": 0.54, "La 4f": 0.082, "Cu 3d": 0.097, "Au 5d": 0.092, "Ga 4s": 0.091, "Ga 4p": 0.46}}, "structure": {"cell": {"a": 4.425, "c": 26.998}, "sites": [["La", "3a", 0, 0, 0], ["Cu", "3b", 0, 0, 0.5], ["Au", "6c", 0, 0, 0.137], ["Au", "6c", 0, 0, 0.4016], ["Ga", "6c", 0, 0, 0.2404]], "relaxed_in": "r²SCAN", "starting_structure": "a calculated one from the Alexandria database"}, "ground_state": {"method": "r²SCAN", "program": "our DFT code", "energy_above_hull_meV_per_atom": 70, "magnetic_order": "none"}, "notes_on_the_results": {"notes": ["Within 1.5 eV of the Fermi level the density of states, per eV and atom and averaged over about 0.1 eV, is highest (0.52) at the lower end of that range. Within 1.5 eV of the Fermi level it is lowest (0.32) at −0.80 eV."]}, "run_times": {"this_property": ["Our DFT code, r²SCAN single point with density of states (8 atoms, 9×9×9 k-mesh, 17×17×17 k-mesh for the density of states): 52 s on 16 vCPUs (Intel Xeon)."]}}